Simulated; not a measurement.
{"formula": "NiV2Te4", "space_group": "C2/m", "property": "relaxed structure and formation energy", "method": {"name": "r²SCAN", "program": "dft", "known_error": "On magnetic metals in our tests, it missed measured formation enthalpies by 0.08 eV per atom and volumes by 2% on average. Its competing phases and elements may have used any of our builds. Put on one zero, their energies agreed within 0.13 meV per atom in nine of ten, but about one magnetic run in fifty ended in another state."}, "notes": ["A learned potential took the relaxation's first steps, and DFT finished it. No distortion of lower symmetry was looked for, except any that an order of spins or orbitals brings, so the crystal may be unstable against one.", "The values with spin–orbit coupling rest on a further run, with no atom moved and the spins started along c. All the others leave it out.", "The hull is built from a list of measured and predicted phases of these elements, in the same method. Most of those were relaxed by a learned potential and then loosely by DFT, which in a few left the potential's cell as it was.", "In our tests the cohesive energies of 22 transition metals missed by 0.4 eV per atom on average, and a compound carries its elements' errors in proportion.", "The states at the Fermi level are averaged over about 0.1 eV.", "A label such as Te1 counts that element's sites, in the structure's order.", "The formation energy is relative to ferromagnetic fcc Ni, bcc V and trigonal Te.", "r²SCAN can give a metal moments that are too large, or that the real one lacks, and can choose the wrong order."], "caution": "Some of these results are doubtful; see the notes after them.", "structure": {"cell": {"a": 13.9, "b": 3.936, "c": 6.697, "beta": 117.46}, "sites": [["Ni", "2a", 0, 0, 0], ["V", "4i", 0.2569, 0, 0.2994], ["Te", "4i", 0.108, 0, 0.444], ["Te", "4i", 0.3646, 0, 0.0226]], "relaxed_in": "r²SCAN", "before_relaxation": {"source": "a calculated one from the Alexandria database", "space_group": "C2/m", "cell": {"a": 13.969, "b": 3.619, "c": 6.588, "beta": 116.49}, "sites": [["Ni", "2a", 0, 0, 0], ["V", "4i", 0.2568, 0, 0.3185], ["Te", "4i", 0.1007, 0, 0.4372], ["Te", "4i", 0.3589, 0, 0.0232]]}}, "values": {"formation_energy_eV_per_atom": -0.423, "energy_above_hull_meV_per_atom": 52, "cohesive_energy_eV_per_atom": 3.72, "band_gap_eV": 0.0, "states_at_fermi_level_per_eV_per_atom": 0.29, "unenhanced_sommerfeld_coefficient_mJ_per_K2_per_mol_of_atoms": 0.69, "density_g_per_cm3": 6.85, "volume_Å3_per_atom": 23.22, "magnetic_order": "antiferromagnetic", "kind_of_order_is_decided_in_this_method": false, "net_moment_μB_per_formula_unit": 0.0, "formation_energy_with_spin_orbit_eV_per_atom": -0.418, "band_gap_with_spin_orbit_eV": 0.0, "states_at_fermi_level_with_spin_orbit_per_eV_per_atom": 0.32, "dimensions_of_bonding": 3, "is_polar": false, "nearest_neighbours_Å": {"Ni–Te": 2.64, "V–Te": 2.66}, "neighbours": {"Ni": "6 Te (2 at 2.64 and 4 at 2.78 Å) [NiTe₆ octahedron]", "V": "6 Te at 2.66 to 2.87 Å [VTe₆ octahedron, angles 79 to 101°]", "Te1": "1 Ni at 2.64 Å and 3 V (1 at 2.66 and 2 at 2.72 Å)", "Te2": "2 Ni at 2.78 Å and 3 V (2 at 2.83 and 1 at 2.87 Å)"}, "shortest_distances_of_other_pairs_Å": {"Ni–V": 3.19, "V–V": 3.41, "Ni–Ni": 3.94}, "lowest_mixture_of_other_formulas": [{"formula": "Ni2VTe3", "space_group": "P2_1/m", "share_of_atoms": 0.429, "formation_energy_eV_per_atom": -0.356, "structure_is_by_analogy": true}, {"formula": "VTe2", "space_group": "Pa-3", "share_of_atoms": 0.321, "formation_energy_eV_per_atom": -0.54, "structure_is_by_analogy": true}, {"formula": "V3Te4", "space_group": "C2/m", "share_of_atoms": 0.25, "formation_energy_eV_per_atom": -0.595, "structure_is_from": "the Materials Project"}], "energy_above_that_mixture_meV_per_atom": 52}, "notes_on_the_results": {"notes": ["Through its 6 Te, Ni shares faces with 2 V, edges with 2 Ni, and corners with 12 V. Through its 6 Te, V shares a face with 1 Ni, edges with 6 V, and corners with 6 Ni.", "Another structure of this formula, one built by analogy with a form of NiV₂Se₄, in space group P-3m1, lies 59 meV per atom above the crystal.", "The magnetic order is undecided, since the lowest states are too close to rank with confidence.", "In its magnetic order, a distortion shifts atoms by up to 0.03 Å, which is averaged out in the structure that is given. Before that averaging, Ni has 6 Te at 2.63 to 2.80 Å; half of V has 6 Te at 2.67 to 2.85 Å and half has 6 Te at 2.64 to 2.89 Å.", "It has no gap, as the valence and conduction bands overlap, by at least 0.50 eV.", "With spin–orbit coupling it has no gap, as the valence and conduction bands overlap by at least 0.42 eV. Without it there is none, as they overlap by at least 0.50 eV. The two overlaps come from different k-points, so a change in them needn't all be the coupling's."]}, "run_times": {"relaxation_and_ground_state": ["The learned potential PET-OMat, first guess at the structure, which DFT may not use (7 atoms): 12 s on 4 vCPUs (AMD EPYC).", "r²SCAN single point, 2 runs (7 atoms): 12 s (288 k-points, light settings) and 16 s (60 k-points, spin-polarised) on 4 vCPUs (Intel Xeon).", "r²SCAN single point, 27 runs (spin-polarised): from 7 s (7 atoms, 288 k-points, light settings) to 29 s (14 atoms, 256 k-points) on 16 vCPUs, summing to 6.3 min.", "r²SCAN relaxation (7 atoms, 240 k-points, spin-polarised, 9 steps): 2.7 min on 16 vCPUs (AMD EPYC).", "r²SCAN relaxation, 3 runs (spin-polarised): from 16 s (7 atoms, 240 k-points, 2 steps) to 60 s (14 atoms, 5×5×5 k-mesh, 6 steps) on 16 vCPUs, summing to 1.9 min.", "r²SCAN single point with band energies, 3 runs (14 atoms, 256 k-points, spin-polarised): from 47 s (bands at 10 k-points) to 97 s (bands at 212 k-points) on 16 vCPUs (AMD EPYC), summing to 3.4 min.", "r²SCAN single point with density of states (14 atoms, 70 k-points, 560-point k-mesh for the density of states, spin-polarised): 44 s on 16 vCPUs (AMD EPYC).", "r²SCAN+SOC single point with density of states (14 atoms, 70 k-points, 560-point k-mesh for the density of states): 1.9 min on 16 vCPUs (AMD EPYC).", "r²SCAN+SOC single point with band energies (14 atoms, 70 k-points, bands at 15 k-points): 1.8 min on 16 vCPUs (AMD EPYC).", "Together these used 5.1 vCPU-hours."]}}